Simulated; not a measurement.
{"formula": "MnB", "space_group": "Pnma", "property": "surface energy and work function", "of": {"face": "(1 0 0)", "termination": "Mn, with B at 0.77 Å beneath it as cut"}, "method": {"name": "r²SCAN on a slab", "program": "dft", "known_error": "In our r²SCAN tests on four faces of Fe and Ni, work functions were 0.25 to 1.0 eV too low, and Fe's mean surface energy matched measurement; other magnets' are untested."}, "notes": ["The slab was started in the crystal's magnetic order, and no other was tried at the face.", "The surface stress is rough: in our test on one face of a metal, it went from 0.8 to 1.9 N/m with the mesh and the thickness.", "The moments are sizes, for each element's outermost atoms, however deep those lie. Each is within a sphere whose radius is about 0.4 of its atom's shortest bond, so a change in that bond at the face changes the value by that alone.", "The cut breaks 49.4 Mn–B (2.18 to 2.20 Å) and 49.4 Mn–Mn (2.66 to 2.94 Å) bonds per nm², for the two new faces together.", "The slab is bare and stoichiometric. A learned potential (PET-OMat) chose its cut and starting positions, from which r²SCAN relaxed it. A reconstruction may have been missed, and no other thickness was tried.", "The remaining notes are on the crystal's structure and ground state.", "r²SCAN can give a metal moments that are too large, or that the real one lacks, and can choose the wrong order."], "values": {"surface_energy_J_per_m2": 3.16, "work_function_eV": 3.41, "tensile_surface_stress_averaged_over_directions_N_per_m": 0.5, "outer_atoms_move_out_from_slab_middle_A": {"Mn": -0.05}, "moment_within_spheres_of_topmost_atoms_μB": {"Mn": 3.2}, "their_moment_within_spheres_in_the_crystal_μB": {"Mn": 2.15}}, "structure": {"cell": {"a": 5.485, "b": 2.956, "c": 4.106}, "sites": [["Mn", "4c", 0.1749, 0.25, 0.1223], ["B", "4c", 0.0339, 0.25, 0.6162]], "relaxed_in": "r²SCAN", "starting_structure": "a measured one from the Crystallography Open Database", "slab": {"atoms": 16, "thickness_A": 11.0, "surface_cell": {"a": 2.96, "b": 4.11, "gamma": 90.0}}}, "ground_state": {"method": "r²SCAN", "program": "dft", "energy_above_hull_meV_per_atom": 0, "magnetic_order": "ferromagnetic"}, "run_times": {"this_property": ["The learned potential PET-OMat, screening and relaxations of candidate slabs, 3 runs (at most 96 atoms): from 22 s (1 face) to 2.1 min (14 faces) on 16 vCPUs, summing to 2.9 min.", "r²SCAN relaxation in a fixed cell, 3 runs (spin-polarised, cell with vacuum): from 97 s (24 atoms, 91 k-points, 5 steps) to 4.5 min (48 atoms, 45 k-points, 5 steps) on 16 vCPUs (AMD EPYC), summing to 8.7 min.", "r²SCAN single point, 6 runs (spin-polarised): from 34 s (8 atoms, 3,234 k-points) to 5.1 min (48 atoms, 98 k-points, cell with vacuum) on 16 vCPUs, summing to 11 min.", "Together these used 6.1 vCPU-hours.", "These runs were for 3 cuts of its faces together."]}}